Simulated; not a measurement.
{"material": "amorphous Al₂O₃", "defect": "interstitial N", "method": "These results are calculated by density functional theory, in the hybrid HSE06 unless a key names another functional. The film is modelled by 6 periodic cells, with no surface, which were chosen from 8 for a low energy and a wide gap. First the learned potential PET-MAD-S 1.6 quenched them from the melt at about 60 K/ps, with springs to keep hot anions from pairing. r²SCAN then aged each by keeping whichever of over 100 local disturbances lowered it, and r²SCAN+rVV10 relaxed it to zero stress. Plain r²SCAN then relaxed its atoms once more. Each site is a random hollow of a cell. The film only relaxes about the defect, and isn't melted or annealed with it, so an impurity that was there during growth may be bonded otherwise. The search can move the defect by a bond or more, and to another place at each charge. Our plane-wave PAW DFT code relaxed each charge at fixed volume and spin, first in r²SCAN (500 eV) from distorted starts and from the neighbouring charges' structures, and then in HSE06 (450 eV) from the best of those, at the k-point (¼, ¼, ¼), with Γ too for the band edges. Spin–orbit coupling and zero-point motion are left out. Charged cells have Kumagai and Oba's correction, and vertical levels that of Gake et al., both in our own code, with the film's dielectric constants from perturbation theory in r²SCAN, at Γ in one to three of its cells.", "known_error": "In our tests, mostly on vacancies, H and main-group guests in oxides and nitrides, a site's thermodynamic level in HSE06 moved by 0.05 eV in VASP at the same structures (root mean square), by 0.2 in a cell four times as large, and by 0.2 with 60% more starts, which moved a mean of six sites by 0.1. Most hardly moved, and a few by 1 eV or more. Those starts moved HSE06's vertical levels by 0.4 eV, and formation energies in both HSE06 and r²SCAN by 0.2, apart from two sites in Si₃N₄. Where we compared them, HSE06's gaps of such cells lay from about 1.5 eV under measured ones (SiO₂ and AlN) to about 1 over (Nb₂O₅), so whether a level near an edge is in a real film's gap isn't settled.", "check_against_measurements": "In HSE06, eleven vertical levels in amorphous oxides were 0.9 eV from measured absorption, photoemission and detrapping energies (root mean square), which misses our bar of 0.6, though an absorption also has the attraction that these leave out. The error in a change was 1.2 eV, against 2.1 for predicting none. HSE06's thermodynamic levels in two silicate glasses failed against redox potentials in melts: under 80% of pairs were in order, and changes were worse than predicting none. A melt compensates each charge and these cells don't, and the errors follow the defect's charge, by about 1 eV for each unit.", "definitions": "A level is the Fermi level at which two relaxed charges are equal in energy, whatever barrier lies between them. A vertical level keeps the atoms of its first charge, and has no attraction between electron and hole. Each method's edges are its own highest filled and lowest empty levels of the same cell with nothing added. They can be tail states, and they and the film's own traps can lie on the miscoordinated atoms that a fast quench leaves. U is the level at which a charge gains an electron less that at which it loses one. It is given only at sites where every carrier is on or beside the defect, so its mean needn't be the difference of the mean levels. A carrier counts as spread if under about half of it lies in a sphere of 15 atoms' volume. So small a cell can't hold a shallow, hydrogen-like state. A state with no unpaired electron is spin-restricted. Each method has its own state of each charge, which is the lowest that it found, except that one with a spread carrier has to be 0.7 eV lower to count, and one with a carrier trapped elsewhere 0.5 eV. Charges that weren't tried can be lower, as the film itself can trap further carriers. A bond is any contact within 0.45 Å of the covalent radii's sum that no third atom bridges at over 80°. Formation energies have the Fermi level at the method's own valence edge, and exchange atoms with N₂ molecules. They leave out what the glass itself gained, where undoing the defect shows a gain. An atom's spin or share is that in its Voronoi cell.", "charges_tried": ["+1", "0", "−1", "−2", "−3"], "site": "2 of 6", "place_angstrom": [2.26, 5.62, 2.32], "the_host_cells_atoms_by_number_of_bonds_in_r2scan": {"Al": {"4": 15, "5": 23, "6": 6}, "O": {"3": 53, "4": 13}}, "structure_before_relaxing_made_from_the_r2scan_host": {"lattice_angstrom": [[10.613, 0.201, -0.081], [0.205, 10.437, 0.081], [-0.082, 0.079, 10.507]], "positions_angstrom": {"Al1": [0.09, 1.56, 0.84], "Al2": [10.36, 4.73, 2.03], "Al3": [6.08, 9.12, 5.41], "Al4": [9.08, 7.19, 0.72], "Al5": [10.92, 10.19, 6.19], "Al6": [1.1, 4.56, 4.69], "Al7": [6.62, 8.23, 0.24], "Al8": [9.06, 8.56, 5.36], "Al9": [1.17, 6.33, 0.69], "Al10": [4.14, 3.89, 6.07], "Al11": [7.08, 5.2, 1.77], "Al12": [8.58, 2.74, 2.85], "Al13": [2.58, 0.48, 10.49], "Al14": [9.51, 4.34, 10.03], "Al15": [2.22, 7.5, 3.26], "Al16": [2.23, 0.08, 2.8], "Al17": [2.49, 2.92, 2.47], "Al18": [5.13, 1.25, 6.06], "Al19": [7.21, 7.86, 8.08], "Al20": [0.53, 5.56, 7.91], "Al21": [8.42, 10.6, 7.16], "Al22": [1.73, 3.21, 9.79], "Al23": [7.7, 0.56, 4.2], "Al24": [4.94, 3.39, 0.65], "Al25": [4.23, 6.46, 1.15], "Al26": [4.42, 6.78, 4.52], "Al27": [8.57, 10.39, 1.24], "Al28": [3.4, 0.84, 7.99], "Al29": [3.11, 9.39, 5.75], "Al30": [7.22, 7.48, 3.51], "Al31": [3.38, 5.25, 9.05], "Al32": [4.31, 8.61, 8.99], "Al33": [5.32, 0.55, 1.58], "Al34": [9.28, 2.84, 5.79], "Al35": [1.35, 7.0, 5.89], "Al36": [0.6, 8.96, 0.97], "Al37": [8.89, 1.88, 8.99], "Al38": [0.77, 8.59, 8.83], "Al39": [8.07, 4.79, 7.88], "Al40": [5.87, 0.5, 9.29], "Al41": [1.98, 2.05, 5.36], "Al42": [5.67, 2.74, 3.42], "Al43": [5.21, 6.2, 7.2], "Al44": [8.29, 5.3, 4.63], "O45": [8.32, 8.74, 7.01], "O46": [2.55, 9.13, 3.89], "O47": [5.61, 7.96, 4.1], "O48": [4.9, 7.86, 0.37], "O49": [7.68, 9.16, 4.2], "O50": [2.32, 1.61, 3.64], "O51": [1.3, 4.11, 2.92], "O52": [4.42, 4.56, 7.69], "O53": [2.65, 3.84, 5.13], "O54": [8.09, 3.51, 9.12], "O55": [4.93, 5.49, 5.53], "O56": [3.56, 0.18, 1.6], "O57": [6.92, 5.65, 3.52], "O58": [7.93, 7.68, 9.81], "O59": [6.89, 6.04, 7.9], "O60": [4.64, 10.19, 5.4], "O61": [0.76, 0.08, 1.77], "O62": [8.58, 7.0, 4.72], "O63": [9.1, 1.82, 7.19], "O64": [3.36, 1.94, 6.51], "O65": [9.35, 4.43, 3.54], "O66": [6.83, 9.94, 0.89], "O67": [7.57, 0.63, 8.7], "O68": [8.4, 4.39, 6.17], "O69": [5.33, 2.82, 5.15], "O70": [6.1, 9.01, 8.99], "O71": [10.71, 7.76, 10.08], "O72": [4.14, 6.87, 8.51], "O73": [3.13, 7.54, 5.64], "O74": [3.75, 6.57, 2.88], "O75": [10.49, 2.8, 9.6], "O76": [10.85, 8.54, 5.49], "O77": [1.85, 2.16, 0.93], "O78": [9.48, 8.92, 1.32], "O79": [8.15, 2.31, 4.53], "O80": [1.4, 6.33, 4.22], "O81": [1.78, 4.55, 8.55], "O82": [2.77, 6.14, 10.64], "O83": [0.5, 5.4, 6.19], "O84": [0.35, 2.83, 5.37], "O85": [1.73, 7.82, 1.67], "O86": [5.88, 7.9, 6.69], "O87": [1.59, 0.27, 5.76], "O88": [7.36, 7.29, 1.71], "O89": [10.36, 6.49, 1.81], "O90": [0.6, 4.6, 0.35], "O91": [8.48, 0.91, 2.59], "O92": [5.16, 1.19, 7.84], "O93": [9.6, 5.42, 8.55], "O94": [9.32, 0.88, 0.03], "O95": [9.36, 10.47, 5.44], "O96": [4.26, 3.12, 2.33], "O97": [1.21, 7.22, 7.77], "O98": [6.96, 3.41, 2.33], "O99": [9.81, 3.02, 1.61], "O100": [6.74, 0.37, 5.86], "O101": [2.28, 1.61, 9.1], "O102": [5.49, 5.13, 0.93], "O103": [5.94, 1.0, 3.18], "O104": [5.6, 1.76, 0.26], "O105": [8.56, 5.19, 0.74], "O106": [3.3, 9.5, 7.62], "O107": [3.5, 3.78, 10.14], "O108": [4.25, 10.33, 9.73], "O109": [1.6, 9.6, 10.1], "O110": [10.49, 9.99, 7.86], "N111": [2.26, 5.62, 2.32]}}, "gap_in_hse06_ev": 5.55, "gap_in_r2scan_ev": 4.45, "levels": [{"charges": "+1/0", "above_valence_edge_in_hse06_ev": 1.51, "below_conduction_edge_in_hse06_ev": 4.05, "above_valence_edge_in_r2scan_ev": 0.52}, {"charges": "0/−1", "above_valence_edge_in_hse06_ev": 3.38, "below_conduction_edge_in_hse06_ev": 2.18, "above_valence_edge_in_r2scan_ev": 2.54}, {"charges": "−1/−2", "above_valence_edge_in_hse06_ev": 3.48, "below_conduction_edge_in_hse06_ev": 2.07, "above_valence_edge_in_r2scan_ev": 2.48}, {"charges": "−2/−3", "above_valence_edge_in_hse06_ev": 4.83, "below_conduction_edge_in_hse06_ev": 0.72, "above_valence_edge_in_r2scan_ev": 4.09}], "vertical_levels": [{"from_charge": "0", "to_charge": "−1", "above_valence_edge_in_hse06_ev": 4.98, "below_conduction_edge_in_hse06_ev": 0.58}, {"from_charge": "−1", "to_charge": "0", "above_valence_edge_in_hse06_ev": 1.78, "below_conduction_edge_in_hse06_ev": 3.78}, {"from_charge": "−2", "to_charge": "−1", "above_valence_edge_in_hse06_ev": 1.51, "below_conduction_edge_in_hse06_ev": 4.04}, {"from_charge": "−2", "to_charge": "−3", "above_valence_edge_in_hse06_ev": 6.74, "below_conduction_edge_in_hse06_ev": -1.18, "notes_on_hse06": ["Here it lies within the conduction band."]}, {"from_charge": "−3", "to_charge": "−2", "above_valence_edge_in_hse06_ev": 2.33, "below_conduction_edge_in_hse06_ev": 3.22}], "u_by_charge_in_hse06_ev": {"0": 1.87, "−1": 0.11, "−2": 1.35}, "states_in_hse06": [{"charge": "+1", "unpaired_electrons": 0, "carriers": "on or beside the defect", "lowest_of_the_charges_tried_at_fermi_levels": "below 1.51 eV", "formation_energy_in_hse06_ev": 2.97, "formation_energy_in_r2scan_ev": 3.76, "correction_included_in_hse06_ev": 0.3, "bonds_of_the_added_N": "O at 1.47, O at 1.49, Al at 1.94, Al at 2.06 Å", "new_bonds_between_anions": ["O51–N111 at 1.49 Å", "O90–N111 at 1.47 Å"], "other_minima": [{"uncorrected_energy_over_this_in_hse06_ev": 0.07, "unpaired_electrons": 2}], "unpaired_electrons_tried_in_either_method": [0, 2], "starts": {"HSE06": 2, "r²SCAN": 15}, "largest_force_ev_per_angstrom": 0.023, "relaxed_positions_of_atoms_that_moved_over_0.15_angstrom": {"Al2": [10.04, 4.78, 2.07], "Al9": [1.28, 6.38, 0.87], "Al14": [9.3, 4.2, 10.05], "O51": [1.06, 4.07, 2.94], "O65": [9.18, 4.41, 3.57], "O85": [1.7, 7.87, 1.81], "O90": [1.01, 4.48, 0.68], "N111": [1.87, 4.67, 1.85]}}, {"charge": "0", "unpaired_electrons": 1, "carriers": "on or beside the defect", "lowest_of_the_charges_tried_at_fermi_levels": "above 1.51 eV and below 3.38 eV", "formation_energy_in_hse06_ev": 4.48, "formation_energy_in_r2scan_ev": 4.28, "bonds_of_the_added_N": "O at 1.43, Al at 1.90, Al at 2.12 Å", "new_bonds_between_anions": ["O51–N111 at 1.43 Å"], "atoms_with_most_spin": [{"atom": "N111", "spin": 0.81}], "unpaired_electrons_tried_in_either_method": [1, 3], "starts": {"HSE06": 1, "r²SCAN": 19}, "largest_force_ev_per_angstrom": 0.013, "relaxed_positions_of_atoms_that_moved_over_0.15_angstrom": {"Al2": [10.08, 4.77, 1.97], "Al9": [1.23, 6.22, 0.88], "O51": [1.07, 4.13, 2.96], "O96": [4.35, 2.96, 2.29], "N111": [2.08, 4.8, 2.21]}}, {"charge": "−1", "unpaired_electrons": 0, "carriers": "on or beside the defect", "lowest_of_the_charges_tried_at_fermi_levels": "above 3.38 eV and below 3.48 eV", "formation_energy_in_hse06_ev": 7.85, "formation_energy_in_r2scan_ev": 6.82, "correction_included_in_hse06_ev": 0.15, "bonds_of_the_added_N": "O at 1.57, Al at 1.81, Al at 1.95 Å", "new_bonds_between_anions": ["O51–N111 at 1.57 Å"], "other_minima": [{"uncorrected_energy_over_this_in_hse06_ev": 0.06, "unpaired_electrons": 0}, {"uncorrected_energy_over_this_in_hse06_ev": 0.19, "unpaired_electrons": 2}], "unpaired_electrons_tried_in_either_method": [0, 2], "starts": {"HSE06": 3, "r²SCAN": 24}, "largest_force_ev_per_angstrom": 0.021, "relaxed_positions_of_atoms_that_moved_over_0.15_angstrom": {"Al2": [10.12, 4.72, 1.97], "Al9": [1.32, 6.07, 0.99], "Al17": [2.52, 3.07, 2.37], "O51": [1.02, 4.13, 3.02], "O65": [9.17, 4.39, 3.51], "O74": [3.89, 6.78, 2.89], "O96": [4.33, 2.92, 2.26], "N111": [2.17, 4.84, 2.23]}}, {"charge": "−2", "unpaired_electrons": 1, "carriers": "on or beside the defect", "lowest_of_the_charges_tried_at_fermi_levels": "above 3.48 eV and below 4.83 eV", "formation_energy_in_hse06_ev": 11.34, "formation_energy_in_r2scan_ev": 9.3, "correction_included_in_hse06_ev": 0.73, "bonds_of_the_added_N": "Al at 1.90, Al at 1.91, Al at 2.00 Å", "atoms_with_most_spin": [{"atom": "N111", "spin": 0.85}], "unpaired_electrons_tried_in_either_method": [1], "starts": {"HSE06": 1, "r²SCAN": 23}, "largest_force_ev_per_angstrom": 0.033, "relaxed_positions_of_atoms_that_moved_over_0.15_angstrom": {"Al9": [1.34, 6.16, 0.84], "Al17": [2.46, 3.26, 2.39], "Al25": [4.03, 6.3, 1.14], "O51": [0.97, 3.91, 3.13], "O65": [9.16, 4.41, 3.49], "O72": [4.2, 6.88, 8.36], "O74": [3.89, 6.88, 2.91], "O82": [2.7, 6.42, 10.23], "O96": [4.32, 2.9, 2.27], "N111": [2.74, 5.03, 1.74]}}, {"charge": "−3", "unpaired_electrons": 0, "lowest_of_the_charges_tried_at_fermi_levels": "above 4.83 eV", "formation_energy_in_hse06_ev": 16.17, "formation_energy_in_r2scan_ev": 13.39, "correction_included_in_hse06_ev": 1.77, "bonds_of_the_added_N": "Al at 1.81, Al at 1.88, Al at 1.95, Al at 1.98 Å", "other_minima": [{"uncorrected_energy_over_this_in_hse06_ev": 0.39, "unpaired_electrons": 0}], "unpaired_electrons_tried_in_either_method": [0], "starts": {"HSE06": 2, "r²SCAN": 10}, "largest_force_ev_per_angstrom": 0.015, "relaxed_positions_of_atoms_that_moved_over_0.15_angstrom": {"Al6": [1.02, 4.5, 4.83], "Al9": [1.32, 6.13, 0.65], "Al10": [4.18, 4.05, 5.93], "Al15": [2.29, 6.54, 2.86], "Al16": [2.3, 0.22, 2.85], "Al17": [2.43, 3.37, 2.39], "Al25": [4.03, 6.26, 1.05], "Al26": [4.34, 7.09, 4.51], "Al31": [3.38, 5.3, 8.86], "Al36": [0.71, 8.87, 1.05], "Al43": [5.28, 6.27, 7.08], "O46": [2.65, 9.37, 3.99], "O47": [5.68, 8.13, 4.17], "O48": [4.9, 7.71, 0.28], "O50": [2.34, 1.8, 3.61], "O51": [0.9, 3.89, 3.18], "O52": [4.49, 4.6, 7.56], "O55": [4.88, 5.67, 5.41], "O61": [0.88, 0.12, 1.67], "O65": [9.12, 4.41, 3.48], "O72": [4.23, 6.9, 8.33], "O73": [3.12, 7.67, 5.74], "O74": [4.02, 6.87, 2.84], "O77": [1.79, 2.35, 0.95], "O80": [1.57, 6.19, 4.35], "O82": [2.71, 6.43, 10.11], "O83": [0.36, 5.48, 6.19], "O84": [0.34, 2.85, 5.55], "O90": [0.5, 4.57, 0.24], "O96": [4.29, 2.99, 2.26], "O99": [9.68, 3.04, 1.49], "O107": [3.54, 3.84, 9.97], "N111": [2.61, 5.14, 1.77]}}]}